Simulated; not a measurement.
{"layers_of": "CH3", "formula": "CH3", "series": "Only the coverage changes.", "face": "Ti₅Si₃(0001)", "about": "Part of a network of reactions for the thermal atomic layer deposition of Ti5Si3 on itself. The slab was cut from the crystal at rev-vdW-DF2's lattice (a = 7.444, c = 5.105 Å), and is 7.7 Å thick, with its lowest 53% of atoms held and Si and Ti outermost. In rev-vdW-DF2 it had the lowest surface energy of 13 endings of 3 low-index faces that aren't polar, each in its smallest cell, at chemical potentials midway between those of the film's equilibria with its two neighbouring solids. It's a magnet in rev-vdW-DF2, with up to 0.3 μB on an atom, and the learned potentials that proposed its structures take no spin. In rev-vdW-DF2's tests of this slab with Cl, CO and an adatom, a finer k-mesh than the energies' moved an energy of adsorption by up to 0.005 eV (0.2%), and more held layers by 0.08 eV (3.8%), where the percentages are of those energies' mean size. The moments lie in the slab's held underside, and the calculated crystal has none. They vary by a few μB a cell with the method and the k-mesh, at little cost in energy. r²SCAN+rVV10 would make the clean slab a stronger magnet, and 10 meV an atom lower than without spin, but that state isn't used.", "method": "Plane-wave PAW DFT in our DFT code. rev-vdW-DF2 made the structures and vibrations, from starts that learned potentials proposed, and r²SCAN+rVV10, optB88-vdW and RPBE are single points on those structures. optB88-vdW is close kin to rev-vdW-DF2, so their agreement shows little. RPBE has no dispersion, so it binds large fragments too weakly, to the slab and to each other. A star marks what is adsorbed. Energies are electronic, with no zero-point energy unless they say so. PET-MAD ran with D3 dispersion. The slab is Ti54Si36, with its lowest 48 atoms held, in a cell of 1.44 nm² by 25 Å, with a dipole correction. Its k-mesh is 2×2 shifted for structures and 3×3 shifted for energies, which are extrapolated from a Gaussian smearing of 0.2 eV. Each energy had a search for lower electronic states. rev-vdW-DF2's also tested for a magnet, and the other methods have spin only where it found one. Each layer is the lowest that was found with every copy whole and touching the slab, and with no atom of the slab over about 1.8 Å from its site. It has to repeat with the cell, so an order that doesn't fit is missed. Copies may not come within bonding distance, of about 1.25 single bonds, except by metal, Si or B atoms, or as bare P. Nothing here tests a layer against breaking up, or against a compound of the film.", "known_errors": ["Against 9 binding energies of H, O and small molecules on Ru, Rh and Ir, derived from measurements, the mean absolute error was 0.33 eV (29% of the mean size) in rev-vdW-DF2, 0.49 (43%) in r²SCAN+rVV10, 0.33 (29%) in optB88-vdW and 0.29 (25%) in RPBE. In rev-vdW-DF2, all of them were too strong. RPBE's error is mostly that of NH₃ and two alkanes, which it binds too weakly or not at all. In rev-vdW-DF2, 7 differences between them of over 0.2 eV (0.61 on average) were 25% off, and 100% had the right sign. So rev-vdW-DF2 missed our pass mark (0.2 eV and 25%, with differences under 50% off and 85% right in sign). Trends between faces are barely tested. No measured case had a halogen, a precursor or a large ligand, or was on Mo or a compound.", "Against the 7 densest layers seen in vacuum on Ru and Rh, the mean absolute error was 0.10 of a layer (17% of the mean size) in rev-vdW-DF2, 0.14 (23%) in r²SCAN+rVV10, 0.10 (17%) in optB88-vdW and 0.08 (14%) in RPBE. Ours end where one more molecule binds by under 30 kT, partly at assumed temperatures, and Cl's and Br's were 56% and 31% too dense in rev-vdW-DF2, though slow sticking may limit the measured ones. Against 2 measured falls of binding with coverage on Ru, the mean absolute error was 0.18 eV (41% of the mean size) in rev-vdW-DF2, 0.15 (34%) in r²SCAN+rVV10, 0.18 (40%) in optB88-vdW and 0.07 (16%) in RPBE. So rev-vdW-DF2 met our pass mark (20% in the layers, and 0.2 eV and 50% in the falls). No measured case was of a large ligand, or on Mo or a compound.", "For 42 random fragments and faces, a search twice as long from another seed differed by 0.010 eV a copy on average over 216 counts (4% of their mean change with coverage), and 0.24 at worst, where no atom of the slab had moved by over 0.8 Å. Where one had, it was 0.037 eV a copy on average over 69 counts (11% of their mean change with coverage), and 0.23 at worst.", "In 54 random cases with no spin in the narrower cells, VASP's r²SCAN+rVV10 gave the changes in a copy's mean energy with coverage within 0.011 eV of this program's on average (2.4% of their mean size), and 0.05 eV at worst."], "search": "At each count the learned potential PET-MAD began 64 to 96 relaxations, of ordered and random arrangements and of changes to the lowest. Another learned potential also ranked the lowest, with short anneals. DFT relaxed up to 4 of each count, and a lower one may exist.", "reaction": "CH3(g) → CH3*", "how_to_read": "A further copy's energy is the mean for those added since the row before. Structures have z from the clean slab's highest atom, and leave out H. Distances between copies leave out H. Only the last listed copy vibrates, with everything else still, and it needn't be a typical one.", "clean_face_in_rev-vdW-DF2": {"sides_Å": [[12.89, 0.0], [-6.45, 11.17]], "repeats_of_its_smallest_cell": 3, "work_function_eV": 4.54, "highest_atoms_Å": "Ti 4.30 7.44 -1.13; Ti 4.30 0.00 -1.13; Ti -2.15 3.72 -1.13; Ti 2.15 3.72 -1.13; Ti -4.30 7.44 -1.14; Ti 8.60 0.00 -1.13; Ti 0.00 5.57 -0.20; Ti 6.45 9.29 -0.20; Ti 6.45 1.84 -0.20; Ti 4.82 4.66 -0.20; Ti -1.62 8.38 -0.20; Ti 11.27 0.94 -0.21; Ti 1.63 8.38 -0.20; Ti 1.63 0.94 -0.20; Ti 8.08 4.66 -0.20; Si 0.00 2.87 0.00; Si 6.45 6.60 0.00; Si 0.00 10.32 0.00; Si 2.49 6.01 0.00; Si -3.96 9.73 0.00; Si 8.94 2.28 0.00; Si 3.96 9.73 0.00; Si 3.96 2.28 0.00; Si -2.49 6.01 0.00"}, "layers": [{"copies": 1, "per_nm²": 0.7, "each_further_copy_eV": {"rev-vdW-DF2": -3.22, "r²SCAN+rVV10": -3.15, "optB88-vdW": -3.12, "RPBE": -2.5, "range": "0.72 eV, 24% of their mean size (0.10 eV without RPBE)", "signs": "agree"}, "in_rev-vdW-DF2": {"copies_by_their_bonds": {"C to 3 Ti": 1}, "bonds_to_the_slab_Å": {"C–Ti": "2.35 to 2.36"}, "mean_bader_charge_e": -0.67, "work_function_eV": 4.37, "moment_of_the_cell_μB": {"clean": 2.07, "with_it": 3.5}, "largest_move_of_a_slab_atom_Å": 0.13, "the_last_copy's_wavenumbers_cm-1": "286 289 352 488 659 659 1300 1301 1331 2680 2712 2713", "structure_Å": "C 0.00 7.44 1.36"}}, {"copies": 4, "per_nm²": 2.8, "each_further_copy_eV": {"rev-vdW-DF2": -2.72, "r²SCAN+rVV10": -2.61, "optB88-vdW": -2.66, "RPBE": -2.1, "range": "0.62 eV, 25% of their mean size (0.11 eV without RPBE)", "signs": "agree"}, "mean_of_all_copies_eV": {"rev-vdW-DF2": -2.84, "r²SCAN+rVV10": -2.74, "optB88-vdW": -2.78, "RPBE": -2.2}, "in_rev-vdW-DF2": {"copies_by_their_bonds": {"C to 3 Ti": 2, "C to 3 Ti; H to 1 Ti": 1, "C to 1 Si": 1}, "bonds_to_the_slab_Å": {"C–Si": "1.94", "C–Ti": "2.33 to 2.36", "H–Ti": "2.15"}, "to_the_nearest_other_copy_Å": "3.52 to 6.55", "work_function_eV": 4.04, "moment_of_the_cell_μB": {"clean": 2.07, "with_it": 1.31}, "largest_move_of_a_slab_atom_Å": 0.58, "the_last_copy_is_bonded": "C to 3 Ti", "the_last_copy's_wavenumbers_cm-1": "289 295 357 489 661 663 1300 1301 1329 2682 2711 2728", "structure_Å": "C 6.45 3.69 1.37; C 6.45 7.03 2.47; C 0.00 7.43 1.40; C 0.00 0.00 1.36"}}, {"copies": 6, "per_nm²": 4.2, "each_further_copy_eV": {"rev-vdW-DF2": -1.73, "r²SCAN+rVV10": -1.55, "optB88-vdW": -1.73, "RPBE": -1.25, "range": "0.48 eV, 31% of their mean size (0.18 eV without RPBE)", "signs": "agree"}, "mean_of_all_copies_eV": {"rev-vdW-DF2": -2.47, "r²SCAN+rVV10": -2.35, "optB88-vdW": -2.43, "RPBE": -1.88}, "in_rev-vdW-DF2": {"copies_by_their_bonds": {"C to 1 Si": 3, "C to 3 Ti": 2, "C to 3 Ti; H to 1 Ti": 1}, "bonds_to_the_slab_Å": {"C–Si": "1.94 to 1.96", "C–Ti": "2.31 to 2.38", "H–Ti": "2.13"}, "to_the_nearest_other_copy_Å": "3.23 to 4.32", "mean_bader_charge_e": -0.66, "work_function_eV": 4.0, "moment_of_the_cell_μB": {"clean": 2.07, "with_it": 1.39}, "largest_move_of_a_slab_atom_Å": 0.57, "the_last_copy_is_bonded": "C to 1 Si", "the_last_copy's_wavenumbers_cm-1": "76 140 169 468 698 717 1194 1386 1390 2920 2989 3013", "structure_Å": "C 6.41 3.71 1.34; C 6.50 6.98 2.39; C -0.01 7.39 1.36; C 12.90 0.00 1.34; C 9.29 2.08 2.46; C 0.03 10.54 2.11"}}, {"copies": 8, "per_nm²": 5.6, "each_further_copy_eV": {"rev-vdW-DF2": -1.71, "r²SCAN+rVV10": -1.56, "optB88-vdW": -1.68, "RPBE": -1.08, "range": "0.63 eV, 42% of their mean size (0.15 eV without RPBE)", "signs": "agree"}, "mean_of_all_copies_eV": {"rev-vdW-DF2": -2.28, "r²SCAN+rVV10": -2.15, "optB88-vdW": -2.24, "RPBE": -1.68}, "in_rev-vdW-DF2": {"copies_by_their_bonds": {"C to 1 Si": 5, "C to 3 Ti": 2, "C to 3 Ti; H to 1 Ti": 1}, "bonds_to_the_slab_Å": {"C–Si": "1.94 to 1.98", "C–Ti": "2.30 to 2.50", "H–Ti": "2.14"}, "to_the_nearest_other_copy_Å": "3.06 to 3.48", "mean_bader_charge_e": -0.66, "work_function_eV": 3.81, "moment_of_the_cell_μB": {"clean": 2.07, "with_it": 1.01}, "largest_move_of_a_slab_atom_Å": 0.53, "the_last_copy_is_bonded": "C to 1 Si", "the_last_copy's_wavenumbers_cm-1": "115 126 160 483 693 714 1193 1400 1404 2913 2980 2999", "structure_Å": "C 0.79 2.72 1.90; C 6.70 6.79 2.13; C 2.85 5.97 2.36; C -3.72 10.46 1.92; C -0.06 7.42 1.31; C 12.66 -0.12 1.35; C 6.46 3.68 1.30; C 0.09 10.72 2.43"}}, {"copies": 10, "per_nm²": 6.9, "each_further_copy_eV": {"rev-vdW-DF2": -1.67, "r²SCAN+rVV10": -1.5, "optB88-vdW": -1.66, "RPBE": -1.03, "range": "0.64 eV, 44% of their mean size (0.17 eV without RPBE)", "signs": "agree"}, "mean_of_all_copies_eV": {"rev-vdW-DF2": -2.16, "r²SCAN+rVV10": -2.02, "optB88-vdW": -2.13, "RPBE": -1.55}, "in_rev-vdW-DF2": {"copies_by_their_bonds": {"C to 1 Si": 7, "C to 3 Ti": 2, "C to 3 Ti; H to 1 Ti (×2)": 1}, "bonds_to_the_slab_Å": {"C–Si": "1.95 to 1.98", "C–Ti": "2.30 to 2.45", "H–Ti": "2.14"}, "to_the_nearest_other_copy_Å": "3.06 to 3.50", "mean_bader_charge_e": -0.66, "work_function_eV": 3.69, "moment_of_the_cell_μB": {"clean": 2.07, "with_it": 0.9}, "largest_move_of_a_slab_atom_Å": 0.5, "the_last_copy_is_bonded": "C to 1 Si", "the_last_copy's_wavenumbers_cm-1": "129 221 305 434 659 718 1210 1343 1410 2798 2950 3011", "structure_Å": "C 2.89 5.87 2.40; C -0.07 7.41 1.31; C 0.08 10.73 2.40; C 9.23 3.00 1.86; C -0.16 -0.09 1.29; C 3.57 9.50 2.04; C 6.27 3.62 1.32; C -3.67 10.49 1.93; C 0.80 2.74 1.93; C 7.21 6.50 1.86"}}, {"copies": 12, "per_nm²": 8.3, "each_further_copy_eV": {"rev-vdW-DF2": -1.51, "r²SCAN+rVV10": -1.27, "optB88-vdW": -1.59, "RPBE": -0.99, "range": "0.60 eV, 45% of their mean size (0.32 eV without RPBE)", "signs": "agree"}, "mean_of_all_copies_eV": {"rev-vdW-DF2": -2.05, "r²SCAN+rVV10": -1.89, "optB88-vdW": -2.04, "RPBE": -1.46}, "in_rev-vdW-DF2": {"copies_by_their_bonds": {"C to 1 Si": 9, "C to 3 Ti; H to 1 Ti": 3}, "bonds_to_the_slab_Å": {"C–Si": "1.94 to 1.97", "C–Ti": "2.32 to 2.35", "H–Ti": "2.08"}, "to_the_nearest_other_copy_Å": "3.26 to 3.52", "mean_bader_charge_e": -0.65, "work_function_eV": 3.99, "moment_of_the_cell_μB": {"clean": 2.07, "with_it": 1.04}, "largest_move_of_a_slab_atom_Å": 0.64, "the_last_copy_is_bonded": "C to 1 Si", "the_last_copy's_wavenumbers_cm-1": "156 164 207 457 681 704 1188 1387 1394 2920 2990 3034", "structure_Å": "C 0.04 7.47 1.30; C -0.20 3.19 2.01; C 3.63 2.09 2.53; C 3.63 9.54 2.53; C 6.24 6.92 2.01; C 6.48 3.74 1.30; C -2.82 5.81 2.53; C -0.21 10.64 2.01; C -3.78 9.39 2.01; C 9.11 1.95 2.01; C 0.04 0.02 1.30; C 2.66 5.67 2.01"}}, {"copies": 14, "per_nm²": 9.7, "each_further_copy_eV": {"rev-vdW-DF2": -0.64, "r²SCAN+rVV10": -0.57, "optB88-vdW": -0.51, "RPBE": 0.44, "range": "1.08 eV, 200% of their mean size (0.13 eV without RPBE)", "signs": "differ, but only by RPBE's"}, "mean_of_all_copies_eV": {"rev-vdW-DF2": -1.85, "r²SCAN+rVV10": -1.71, "optB88-vdW": -1.82, "RPBE": -1.19}, "in_rev-vdW-DF2": {"copies_by_their_bonds": {"C to 1 Si": 7, "C to 3 Ti; H to 1 Ti (×2)": 2, "C to 1 Ti": 2, "C to 1 Si and 2 Ti; H to 1 Ti (×2)": 1, "C to 1 Si and 1 Ti; H to 1 Ti": 1, "C to 3 Ti; H to 1 Ti": 1}, "bonds_to_the_slab_Å": {"C–Si": "1.95 to 1.99", "C–Ti": "2.22 to 2.54", "H–Ti": "1.93 to 2.15"}, "to_the_nearest_other_copy_Å": "2.87 to 3.35", "mean_bader_charge_e": -0.62, "work_function_eV": 3.93, "moment_of_the_cell_μB": {"clean": 2.07, "with_it": 0.92}, "largest_move_of_a_slab_atom_Å": 0.54, "the_last_copy_is_bonded": "C to 3 Ti; H to 1 Ti", "the_last_copy's_wavenumbers_cm-1": "315 374 416 528 546 721 1300 1329 1391 2732 2903 2955", "structure_Å": "C 9.18 2.10 2.05; C 2.71 6.29 1.96; C 12.68 0.00 1.24; C -3.18 9.03 1.91; C 6.59 4.01 1.24; C 6.46 7.10 1.98; C 2.39 0.75 2.24; C 3.36 3.42 1.12; C -2.85 5.66 2.38; C -0.14 3.16 2.11; C 0.77 9.91 1.75; C 5.82 1.32 2.23; C 3.92 9.63 2.49; C -0.09 7.21 1.29"}}, {"copies": 16, "per_nm²": 11.1, "mean_of_all_copies_eV": {"rev-vdW-DF2": -1.64, "r²SCAN+rVV10": -1.5, "optB88-vdW": -1.6, "RPBE": -0.93}, "in_rev-vdW-DF2": {"copies_by_their_bonds": {"C to 1 Si": 6, "C to 1 Si and 1 Ti; H to 1 Ti": 3, "C to 3 Ti; H to 1 Ti (×2)": 2, "C to 1 Ti": 2, "C to 1 Si and 2 Ti; H to 1 Ti (×2)": 1, "C to 1 Si and 2 Ti; H to 2 Ti (×2)": 1, "C to 3 Ti; H to 1 Ti": 1}, "bonds_to_the_slab_Å": {"C–Si": "1.86 to 2.03", "C–Ti": "2.19 to 2.50", "H–Ti": "1.91 to 2.11"}, "to_the_nearest_other_copy_Å": "2.78 to 3.23", "mean_bader_charge_e": -0.66, "work_function_eV": 3.74, "moment_of_the_cell_μB": {"clean": 2.07, "with_it": 1.09}, "largest_move_of_a_slab_atom_Å": 1.28, "the_last_copy_is_bonded": "C to 1 Ti", "the_last_copy's_wavenumbers_cm-1": "241 278 352 396 594 667 1147 1424 1433 2878 2954 3038", "structure_Å": "C 6.65 3.86 1.20; C 0.72 9.82 1.69; C -2.51 10.00 1.18; C 9.08 1.12 0.93; C 2.34 1.08 2.27; C 3.49 3.55 1.19; C 9.71 3.08 2.79; C 6.20 6.59 2.30; C -0.14 7.17 1.23; C 3.96 9.58 2.28; C 2.66 6.48 1.80; C -0.03 3.39 2.14; C 12.58 0.21 1.28; C -5.10 9.06 1.71; C -2.86 6.22 2.10; C 6.03 1.30 2.27"}}, {"copies": 17, "per_nm²": 11.8, "mean_of_all_copies_eV": {"rev-vdW-DF2": -1.53, "r²SCAN+rVV10": -1.38, "optB88-vdW": -1.48, "RPBE": -0.8}, "in_rev-vdW-DF2": {"copies_by_their_bonds": {"C to 1 Si": 5, "C to 1 Ti": 3, "C to 1 Si and 2 Ti; H to 1 Ti (×2)": 3, "C to 3 Ti; H to 1 Ti (×2)": 2, "C to 1 Si and 1 Ti; H to 1 Ti": 2, "C to 3 Ti; H to 1 Ti": 1, "C to 1 Si and 2 Ti; H to 1 Ti": 1}, "bonds_to_the_slab_Å": {"C–Si": "1.91 to 2.10", "C–Ti": "2.16 to 2.55", "H–Ti": "1.88 to 2.14"}, "to_the_nearest_other_copy_Å": "2.72 to 3.24", "mean_bader_charge_e": -0.64, "work_function_eV": 3.82, "moment_of_the_cell_μB": {"clean": 2.07, "with_it": 1.04}, "largest_move_of_a_slab_atom_Å": 0.92, "the_last_copy_is_bonded": "C to 1 Si and 2 Ti; H to 1 Ti (×2)", "the_last_copy's_wavenumbers_cm-1": "289 368 503 588 661 878 1120 1379 1544 2436 2761 2940", "structure_Å": "C 6.55 3.80 1.28; C 12.52 0.30 1.26; C 5.89 1.20 2.29; C 3.97 9.58 2.13; C 7.32 6.36 2.71; C 0.08 7.24 1.13; C 0.87 9.91 1.62; C 2.22 1.18 2.44; C 3.40 3.41 1.06; C -5.16 9.33 1.78; C 2.48 6.03 2.18; C -2.55 10.19 1.11; C 9.21 2.03 2.17; C -0.09 3.43 2.15; C 10.04 4.69 1.02; C -2.50 7.55 2.25; C 5.09 6.76 1.19"}}, {"copies": 18, "per_nm²": 12.5, "mean_of_all_copies_eV": {"rev-vdW-DF2": -1.43, "r²SCAN+rVV10": -1.28, "optB88-vdW": -1.38, "RPBE": -0.7}, "in_rev-vdW-DF2": {"copies_by_their_bonds": {"C to 1 Si": 6, "C to 1 Si and 2 Ti; H to 1 Ti (×2)": 3, "C to 1 Si and 1 Ti; H to 1 Ti": 2, "C to 1 Ti": 2, "C to 3 Ti; H to 1 Ti (×2)": 1, "C to 1 Si and 2 Ti; H to 1 Ti; H to 2 Ti": 1, "C to 1 Si and 1 Ti": 1, "C to 3 Ti; H to 1 Ti": 1, "C to 1 Si and 1 Ti; H to 1 Ti (×2)": 1}, "bonds_to_the_slab_Å": {"C–Si": "1.86 to 2.07", "C–Ti": "2.21 to 2.65", "H–Ti": "1.92 to 2.15"}, "to_the_nearest_other_copy_Å": "2.68 to 2.94", "mean_bader_charge_e": -0.68, "work_function_eV": 3.72, "moment_of_the_cell_μB": {"clean": 2.07, "with_it": 0.94}, "largest_move_of_a_slab_atom_Å": 1.56, "the_last_copy_is_bonded": "C to 1 Si and 1 Ti; H to 1 Ti (×2)", "the_last_copy's_wavenumbers_cm-1": "290 398 527 633 672 801 1154 1383 1526 2662 2945 2982", "structure_Å": "C 9.57 5.23 2.78; C 3.38 5.50 1.75; C 6.21 10.94 1.21; C 9.18 2.27 2.05; C 4.69 1.87 2.78; C 3.35 10.36 3.10; C -1.66 6.88 1.48; C -4.22 11.22 2.40; C 1.75 8.41 2.08; C 2.46 2.77 1.25; C -0.74 2.53 1.66; C 0.31 5.21 2.25; C 7.35 0.29 1.12; C -1.20 9.79 1.59; C 6.56 6.58 2.02; C 6.59 3.77 1.17; C -4.38 8.53 1.00; C 4.51 8.43 1.37"}}], "denser_layers": "The search stopped once further copies bound over 3.5 eV more weakly than a lone one on PET-MAD. The last rows may lie past any real saturation.", "lower_structures": ["In rev-vdW-DF2, with 16 in the cell, a start in which a copy broke up ended 0.36 eV a cell lower, so that layer is at best metastable.", "In rev-vdW-DF2, with 18 in the cell, a start in which two copies came within bonding distance ended 2.46 eV a cell lower, so that layer is at best metastable."], "whether_the_methods_agree_on_further_copies": {"margin_eV": 0.05, "on_each_member's_sign": {"agree": 6, "disagree": 1}, "on_each_pair's_order": {"agree": 17, "disagree": 0, "too_close_to_tell": 4}}, "doubts": ["Some of these results are doubtful; see the notes after them."], "notes_on_the_results": {"doubts": ["The layer of 1 has no spin in r²SCAN+rVV10, which would make the slab a stronger magnet. Its energy includes rev-vdW-DF2's change with spin less the clean slab's, of -0.03 eV.", "The layer of 1 had the program's warning on its electronic state: unconfirmed state.", "The layer of 4 has no spin in r²SCAN+rVV10, which would make the slab a stronger magnet. Its energy includes rev-vdW-DF2's change with spin less the clean slab's, of -0.01 eV.", "The layer of 6 has no spin in r²SCAN+rVV10, which would make the slab a stronger magnet. Its energy includes rev-vdW-DF2's change with spin less the clean slab's, of 0.00 eV.", "The layer of 8 has no spin in r²SCAN+rVV10, which would make the slab a stronger magnet. Its energy includes rev-vdW-DF2's change with spin less the clean slab's, of 0.00 eV.", "The layer of 8 had the program's warning on its electronic state: unconfirmed state.", "The layer of 10 has no spin in r²SCAN+rVV10, which would make the slab a stronger magnet. Its energy includes rev-vdW-DF2's change with spin less the clean slab's, of 0.00 eV.", "The layer of 10 had the program's warning on its electronic state: unconfirmed state.", "The layer of 12 has no spin in r²SCAN+rVV10, which would make the slab a stronger magnet. Its energy includes rev-vdW-DF2's change with spin less the clean slab's, of 0.00 eV.", "The layer of 12 had the program's warning on its electronic state: unconfirmed state.", "The layer of 14 has no spin in r²SCAN+rVV10, which would make the slab a stronger magnet. Its energy includes rev-vdW-DF2's change with spin less the clean slab's, of 0.00 eV.", "The layer of 16 has no spin in r²SCAN+rVV10, which would make the slab a stronger magnet. Its energy includes rev-vdW-DF2's change with spin less the clean slab's, of 0.00 eV.", "The layer of 17 has no spin in r²SCAN+rVV10, which would make the slab a stronger magnet. Its energy includes rev-vdW-DF2's change with spin less the clean slab's, of 0.00 eV.", "The layer of 18 has no spin in r²SCAN+rVV10, which would make the slab a stronger magnet. Its energy includes rev-vdW-DF2's change with spin less the clean slab's, of 0.01 eV.", "The layer of 18 had the program's warning on its electronic state: unconfirmed state.", "With 16, 17, 18 in the cell, atoms of the slab move by up to 1.6 Å, which the listed structures don't show. So those energies include a lifting of atoms or a rebuilding of the face, which wasn't searched for itself. They can lie several eV a cell above the lowest, so no further copy's energy is listed between such a row and the next."]}, "run_times": ["a search for a fragment's layers with the learned potential PET-MAD (162 atoms): 4,465 s on 16 vCPUs (AMD EPYC).", "anneals by molecular dynamics, and relaxations with a learned potential, and not DFT, 10 runs (94 to 162 atoms): 75 to 150 s each on one shared H100.", "relaxations with a learned potential, and not DFT, 10 runs (94 to 162 atoms): 1 to 2 s each on one shared H100.", "rev-vdW-DF2 relaxation of a slab in our DFT code, 40 runs (90 to 162 atoms): 284 to 3,107 s each on 16 vCPUs (AMD EPYC, Intel Xeon).", "rev-vdW-DF2 single point on a slab in our DFT code, with a search for lower electronic states, 14 runs (90 to 162 atoms): 38 to 9,352 s each on 16 vCPUs (AMD EPYC, Intel Xeon).", "r²SCAN+rVV10 single point on a slab in our DFT code, with a search for lower electronic states, 11 runs (90 to 162 atoms): 174 to 861 s each on 16 vCPUs (AMD EPYC, Intel Xeon).", "optB88-vdW single point on a slab in our DFT code, with a search for lower electronic states, 2 runs (90 to 94 atoms): 591 to 889 s each on 16 vCPUs (AMD EPYC).", "RPBE single point on a slab in our DFT code, with a search for lower electronic states, 2 runs (90 to 94 atoms): 634 to 1,175 s each on 16 vCPUs (AMD EPYC).", "rev-vdW-DF2 force constants of an adsorbate by finite differences in our DFT code, 10 runs (94 to 162 atoms): 746 to 3,359 s each on 16 vCPUs (AMD EPYC, Intel Xeon).", "rev-vdW-DF2 single point on a slab in our DFT code, with a search for lower electronic states, 9 runs (106 to 162 atoms): 707 to 1,981 s each on 32 vCPUs (AMD EPYC, Intel Xeon).", "optB88-vdW single point on a slab in our DFT code, with a search for lower electronic states, 9 runs (106 to 162 atoms): 389 to 1,335 s each on 32 vCPUs (AMD EPYC, Intel Xeon).", "RPBE single point on a slab in our DFT code, with a search for lower electronic states, 9 runs (106 to 162 atoms): 498 to 2,491 s each on 32 vCPUs (AMD EPYC, Intel Xeon)."]}